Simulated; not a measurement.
{"series": "Ions by the loss of NHtBu from SiMeₙ(NHtBu), in the gas", "what_changes": "the number of Me ligands, n", "about": "These values are gathered from the members' own records, and the series may have further members that aren't given here. A pair of members is compared in the methods that have both. The methods disagree on it if two put it in opposite orders, each by more than any stated margin, and it's otherwise too close to tell if one is within that margin. Signs are counted likewise. A percentage is null where the mean size is within the margin. Agreement between methods doesn't show that they're right.", "quantities": [{"quantity": "the threshold at 0 K of dissociative attachment, with the electron on what is lost, in eV", "methods_and_checks": ["A threshold is the least energy that an electron has to bring for the parts at rest, with no barrier or resonance calculated, and a negative one means that the step gives out energy. Single points in PySCF, in a triple-zeta basis with diffuse functions (quadruple zeta for CCSD(T)), on ωB97X-D3(BJ) structures, with a shared spin–orbit shift and, unless the value is vertical, zero-point energy. A member may never have been made. Each ion has the lowest form that any start reached. Other isomers weren't searched for, and may lie lower. Thresholds of attachment aren't checked against measurements."], "members": [{"member": "e⁻ + Si(NHtBu) → Si + NHtBu⁻", "ωB97M-V": 3.47, "PBE0-D3(BJ)": 3.53, "r²SCAN-D4": 3.44, "B2GP-PLYP-D3(BJ)": 3.46, "CCSD(T)": 3.36}, {"member": "e⁻ + SiMe2(NHtBu) → SiMe2 + NHtBu⁻", "ωB97M-V": 2.32, "PBE0-D3(BJ)": 2.65, "r²SCAN-D4": 2.65, "B2GP-PLYP-D3(BJ)": 2.51, "CCSD(T)": 2.36}, {"member": "e⁻ + SiMe3(NHtBu) → SiMe3 + NHtBu⁻", "ωB97M-V": 3.72, "PBE0-D3(BJ)": 3.54, "r²SCAN-D4": 3.39, "B2GP-PLYP-D3(BJ)": 3.61, "CCSD(T)": 3.59}], "agreement": {"margin": 0.05, "all methods": {"on_each_member's_sign": {"agree": 3, "disagree": 0}, "on_each_pair's_order": {"agree": 2, "disagree": 0, "too_close_to_tell": 1}}, "PBE0-D3(BJ) against ωB97M-V": {"on_each_member's_sign": {"agree": 3, "disagree": 0}, "on_each_pair's_order": {"agree": 2, "disagree": 0, "too_close_to_tell": 1}, "mean_difference": 0.07, "mean_absolute_difference_as_percent_of_the_mean_size": 6.0, "mean_absolute_difference_in_changes_between_members_as_percent_of_their_mean_size": 36.4}, "r²SCAN-D4 against ωB97M-V": {"on_each_member's_sign": {"agree": 3, "disagree": 0}, "on_each_pair's_order": {"agree": 2, "disagree": 0, "too_close_to_tell": 1}, "mean_difference": -0.01, "mean_absolute_difference_as_percent_of_the_mean_size": 7.3, "mean_absolute_difference_in_changes_between_members_as_percent_of_their_mean_size": 47.1}, "B2GP-PLYP-D3(BJ) against ωB97M-V": {"on_each_member's_sign": {"agree": 3, "disagree": 0}, "on_each_pair's_order": {"agree": 3, "disagree": 0}, "mean_difference": 0.0233, "mean_absolute_difference_as_percent_of_the_mean_size": 3.3, "mean_absolute_difference_in_changes_between_members_as_percent_of_their_mean_size": 21.4}, "CCSD(T) against ωB97M-V": {"on_each_member's_sign": {"agree": 3, "disagree": 0}, "on_each_pair's_order": {"agree": 3, "disagree": 0}, "mean_difference": -0.0667, "mean_absolute_difference_as_percent_of_the_mean_size": 2.9, "mean_absolute_difference_in_changes_between_members_as_percent_of_their_mean_size": 12.1}}}, {"quantity": "the threshold at 0 K of dissociative ionisation, in eV", "methods_and_checks": ["A threshold is the least energy that an electron has to bring for the parts at rest, with no barrier or resonance calculated, and a negative one means that the step gives out energy. Single points in PySCF, in a triple-zeta basis with diffuse functions (quadruple zeta for CCSD(T)), on ωB97X-D3(BJ) structures, with a shared spin–orbit shift and, unless the value is vertical, zero-point energy. A member may never have been made. Each ion has the lowest form that any start reached. Other isomers weren't searched for, and may lie lower. The check that follows covers only the members that are marked as within it. On 16 measured thresholds of dissociative ionisation (of halomethanes, three hydrides and three carbonyls), ωB97M-V is off by a mean of 0.25 eV (2.1%), which passes the limit of 3% that was set beforehand, as do its trends."], "members": [{"member": "e⁻ + Si(NHtBu) → Si⁺ + NHtBu + 2 e⁻", "ωB97M-V": 12.1, "PBE0-D3(BJ)": 12.33, "r²SCAN-D4": 12.37, "B2GP-PLYP-D3(BJ)": 12.18, "CCSD(T)": 12.29}, {"member": "e⁻ + SiMe2(NHtBu) → SiMe2⁺ + NHtBu + 2 e⁻", "ωB97M-V": 10.8, "PBE0-D3(BJ)": 10.82, "r²SCAN-D4": 10.76, "B2GP-PLYP-D3(BJ)": 10.87, "CCSD(T)": 11.02}, {"member": "e⁻ + SiMe3(NHtBu) → SiMe3⁺ + NHtBu + 2 e⁻", "ωB97M-V": 10.5, "PBE0-D3(BJ)": 10.38, "r²SCAN-D4": 10.31, "B2GP-PLYP-D3(BJ)": 10.5, "CCSD(T)": 10.66}], "agreement": {"margin": 0.05, "all methods": {"on_each_member's_sign": {"agree": 3, "disagree": 0}, "on_each_pair's_order": {"agree": 3, "disagree": 0}}, "PBE0-D3(BJ) against ωB97M-V": {"on_each_member's_sign": {"agree": 3, "disagree": 0}, "on_each_pair's_order": {"agree": 3, "disagree": 0}, "mean_difference": 0.0433, "mean_absolute_difference_as_percent_of_the_mean_size": 1.1, "mean_absolute_difference_in_changes_between_members_as_percent_of_their_mean_size": 21.9}, "r²SCAN-D4 against ωB97M-V": {"on_each_member's_sign": {"agree": 3, "disagree": 0}, "on_each_pair's_order": {"agree": 3, "disagree": 0}, "mean_difference": 0.0133, "mean_absolute_difference_as_percent_of_the_mean_size": 1.5, "mean_absolute_difference_in_changes_between_members_as_percent_of_their_mean_size": 28.7}, "B2GP-PLYP-D3(BJ) against ωB97M-V": {"on_each_member's_sign": {"agree": 3, "disagree": 0}, "on_each_pair's_order": {"agree": 3, "disagree": 0}, "mean_difference": 0.05, "mean_absolute_difference_as_percent_of_the_mean_size": 0.4, "mean_absolute_difference_in_changes_between_members_as_percent_of_their_mean_size": 5.0}, "CCSD(T) against ωB97M-V": {"on_each_member's_sign": {"agree": 3, "disagree": 0}, "on_each_pair's_order": {"agree": 3, "disagree": 0}, "mean_difference": 0.19, "mean_absolute_difference_as_percent_of_the_mean_size": 1.7, "mean_absolute_difference_in_changes_between_members_as_percent_of_their_mean_size": 3.7}}}, {"quantity": "the threshold at 0 K of dissociative attachment, with the electron on what remains, in eV", "methods_and_checks": ["A threshold is the least energy that an electron has to bring for the parts at rest, with no barrier or resonance calculated, and a negative one means that the step gives out energy. Single points in PySCF, in a triple-zeta basis with diffuse functions (quadruple zeta for CCSD(T)), on ωB97X-D3(BJ) structures, with a shared spin–orbit shift and, unless the value is vertical, zero-point energy. A member may never have been made. Each ion has the lowest form that any start reached. Other isomers weren't searched for, and may lie lower. Thresholds of attachment aren't checked against measurements."], "members": [{"member": "e⁻ + Si(NHtBu) → Si⁻ + NHtBu", "ωB97M-V": 2.93, "PBE0-D3(BJ)": 2.69, "r²SCAN-D4": 2.55, "B2GP-PLYP-D3(BJ)": 2.93, "CCSD(T)": 2.77}, {"member": "e⁻ + SiMe2(NHtBu) → SiMe2⁻ + NHtBu", "ωB97M-V": 2.73, "PBE0-D3(BJ)": 2.71, "r²SCAN-D4": 2.62, "B2GP-PLYP-D3(BJ)": 2.82, "CCSD(T)": 2.72}, {"member": "e⁻ + SiMe3(NHtBu) → SiMe3⁻ + NHtBu", "ωB97M-V": 3.53, "PBE0-D3(BJ)": 3.43, "r²SCAN-D4": 3.33, "B2GP-PLYP-D3(BJ)": 3.57, "CCSD(T)": 3.49}], "agreement": {"margin": 0.05, "all methods": {"on_each_member's_sign": {"agree": 3, "disagree": 0}, "on_each_pair's_order": {"agree": 2, "disagree": 1}}, "PBE0-D3(BJ) against ωB97M-V": {"on_each_member's_sign": {"agree": 3, "disagree": 0}, "on_each_pair's_order": {"agree": 2, "disagree": 0, "too_close_to_tell": 1}, "mean_difference": -0.12, "mean_absolute_difference_as_percent_of_the_mean_size": 3.9, "mean_absolute_difference_in_changes_between_members_as_percent_of_their_mean_size": 27.5}, "r²SCAN-D4 against ωB97M-V": {"on_each_member's_sign": {"agree": 3, "disagree": 0}, "on_each_pair's_order": {"agree": 2, "disagree": 1}, "mean_difference": -0.23, "mean_absolute_difference_as_percent_of_the_mean_size": 7.5, "mean_absolute_difference_in_changes_between_members_as_percent_of_their_mean_size": 33.8}, "B2GP-PLYP-D3(BJ) against ωB97M-V": {"on_each_member's_sign": {"agree": 3, "disagree": 0}, "on_each_pair's_order": {"agree": 3, "disagree": 0}, "mean_difference": 0.0433, "mean_absolute_difference_as_percent_of_the_mean_size": 1.4, "mean_absolute_difference_in_changes_between_members_as_percent_of_their_mean_size": 11.2}, "CCSD(T) against ωB97M-V": {"on_each_member's_sign": {"agree": 3, "disagree": 0}, "on_each_pair's_order": {"agree": 2, "disagree": 0, "too_close_to_tell": 1}, "mean_difference": -0.07, "mean_absolute_difference_as_percent_of_the_mean_size": 2.3, "mean_absolute_difference_in_changes_between_members_as_percent_of_their_mean_size": 18.8}}}]}